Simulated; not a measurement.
{"formula": "BaGe2F6", "space_group": "C2/c", "property": "spin–orbit splittings at the band edges", "method": {"name": "r²SCAN with spin–orbit coupling", "program": "dft", "known_error": "In our tests on 11 semiconductors with no atom heavier than tellurium, r²SCAN's split-off energies were typically 5% under the measured ones (in Carrier and Wei, arXiv:cond-mat/0403409), while its gaps are usually too narrow, and its spin splittings have had only one test against measurement (Sakano et al., arXiv:1205.3005)."}, "notes": ["The bands, and so the gap, were made self-consistent with spin–orbit coupling, with no atom moved.", "The crystal has an inversion, which with time reversal keeps every level twofold, so no band's spins are split.", "Coordinates of k are in the reciprocal axes of the conventional cell.", "The remaining notes are on the crystal's structure and ground state.", "The gap of a halide in r²SCAN is typically 25 to 35% too narrow, by our tests."], "structure": {"cell": {"a": 11.579, "b": 8.097, "c": 8.505, "beta": 126.75}, "sites": [["Ba", "4e", 0, 0.1492, 0.25], ["Ge", "8f", 0.1665, 0.3982, 0.7481], ["F", "8f", 0.1075, 0.3884, 0.1582], ["F", "8f", 0.141, 0.031, 0.0837], ["F", "8f", 0.1976, 0.3661, 0.5592]], "relaxed_in": "r²SCAN", "starting_structure": "a calculated one from the Alexandria database"}, "values": {"r²SCAN_gap_without_the_coupling_eV": 5.0, "r²SCAN_gap_with_the_coupling_eV": 4.99, "valence_top_at": "Γ", "conduction_bottom_at": "near k = (0.06, 0.59, 0.28)", "valence_spin_splitting_meV": 0, "valence_spin_splitting_coefficient_α_eV_Å": 0, "conduction_spin_splitting_meV": 0, "conduction_spin_splitting_coefficient_α_eV_Å": 0}, "ground_state": {"method": "r²SCAN", "program": "dft", "energy_above_hull_meV_per_atom": 60, "magnetic_order": "none"}, "notes_on_the_results": {"notes": ["Without the coupling, neither edge is a threefold level that lies clear of the other bands, so no split-off energy is given."]}, "run_times": {"this_property": ["r²SCAN+SOC single point with band energies (18 atoms, 32 k-points, with a search for the band edges over many further k-points): 18 s on 16 vCPUs (AMD EPYC)."]}}